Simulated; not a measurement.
{"formula": "Mg2CdS3", "space_group": "Fdd2", "property": "point defect", "of": {"defect": "Li on Mg's site", "site": ["Mg", "8a", 0, 0, 0.4994]}, "method": {"name": "r²SCAN supercell at one k-point, searched from several starting structures in PBEsol, corrected for its size, and set against HSE06's band edges", "program": "VASP 6.6.1, with our DFT code for the band edges and the permittivity, and pydefect 0.10.1 for the correction", "known_error": "Twenty-four acceptors' levels were 0.26 eV from measured ones on average, and mostly too deep, and localised holes were up to 0.8 eV too deep; formation energies were 0.5 eV off for Schottky and Frenkel pairs, nearly all in halides, and a like calculation of neutral oxygen vacancies was 0.8 eV off."}, "notes": ["This Li has no valence electron left to give once the defect's charge is −1, so at +1 the further holes are on the host's atoms. Only the nearest neighbours are listed, so longer bonds may be left out. HSE06 often makes so wide a gap too narrow, by a few tenths of an eV or, in the widest, by over 2 eV, so levels may lie further from one edge or both than is given, and one just inside the true gap may be missed. The edges' error also passes into the formation energies of charged states, and of those with a shallow or localised carrier.", "The remaining notes are on the crystal's structure and ground state.", "The gap in r²SCAN is typically 20 to 30% too narrow, by our tests."], "caution": "Some of these results are doubtful; see the notes after them.", "structure": {"cell": {"a": 8.102, "b": 24.308, "c": 11.464}, "sites": [["Mg", "8a", 0, 0, 0], ["Mg", "8a", 0, 0, 0.4994], ["Mg", "16b", 0.0008, 0.166, 0.4989], ["Cd", "16b", 0.0007, 0.3319, 0.4992], ["S", "16b", 0.0003, 0.2464, 0.3703], ["S", "16b", 0.0077, 0.0814, 0.8751], ["S", "16b", 0.0073, 0.4171, 0.8775]], "relaxed_in": "r²SCAN", "starting_structure": "a calculated one from the Alexandria database"}, "values": {"host_band_gap_eV": 3.57, "stable_charges": [1, 0, -1], "transition_levels": [{"charges": "+1/0", "above_valence_band_eV": null, "below_conduction_band_eV": null}, {"charges": "0/-1", "above_valence_band_eV": 1.01, "below_conduction_band_eV": 2.56, "kind": "hole localised at the defect"}], "formation_energy_with_fermi_level_at_valence_band_top_eV": {"+1": 0.76, "0": 1.13, "-1": 2.14}, "formation_energy_with_fermi_level_in_mid_gap_eV": 0.35, "growth_for_these_energies": {"favours_the_defect": "most", "chemical_potentials_from_elements_at_0_K_eV": {"Li": -2.27, "Mg": -3.35}, "in_equilibrium_with": ["the phases into which the crystal would decompose, in its place", "elemental S", "solid MgS from the Materials Project", "solid Li₂S from the Materials Project"]}, "unpaired_electrons": {"+1": 0, "0": 1, "-1": 0}, "capture_of_a_carrier": {"charge_before": 0, "captures": "electron", "zero_phonon_line_eV": 2.56, "relaxation_energy_eV": 0.8, "mean_phonon_energy_meV": 29, "huang_rhys_factor": 27.6, "classical_barrier_to_nonradiative_capture_eV": 0.97, "emission_peak_if_radiative_eV": 1.76, "emission_width_at_300_K_eV": 0.5}}, "ground_state": {"method": "r²SCAN", "program": "our DFT code", "energy_above_hull_meV_per_atom": 21, "magnetic_order": "none"}, "notes_on_the_results": {"notes": ["Charges from +3 to −1 were calculated, in a supercell of 72 atoms whose images lie 11.5 Å apart. There, at one mean-value k-point, away from Γ, VASP relaxed 17 defect structures with PBEsol, and then, with r²SCAN, the best at each charge that the defect held. A relaxation stops, often at its first step in the second functional, once it is predicted to gain under 4 meV more in the first or 8 meV in the second, and that gain is counted. One that runs out of steps may have up to 50 meV left. The size correction (after Kumagai and Oba) uses a static permittivity of 7.0 to 7.1 by axis. Of three sites it is on the one that is lowest at a charge of −1, by 0.01 and 0.01 eV in PBEsol. Its other charges were started only there, and on another site its levels may differ.", "Aligned by the mean electrostatic potential, HSE06's valence-band top lies 0.42 eV below r²SCAN's, and its conduction-band bottom 0.08 eV above r²SCAN's, whose gap is 3.07 eV with the supercell's settings. Unless it is said below, a deep level stays put while those edges move, so its depth changes by that edge's shift.", "The level (+1/0) isn't settled, since if the localised hole comes out too deep, it comes out too near the valence band. The crossing (+1/−1) doesn't depend on that, and lies 0.69 eV above the valence-band top. At the level (0/−1) the hole is localised on a single S (one with 1 Cd, 1 Li and 2 Mg neighbours). Its energy is taken from the orbital that it empties, in the distorted cell with that orbital filled, since r²SCAN would spread it out, and moves with the valence-band top from r²SCAN to HSE06.", "At a charge of −1, it has 4 S at 2.44 Å, where Mg had 4 S at 2.46 Å. At a charge of +1, it has 4 S at 2.32 to 2.46 Å, where Mg had 4 S at 2.46 Å, and lies 0.4 Å off the site, and 2 S atoms have moved 0.9 to 1.1 Å off their sites, and two S have formed a bond of 2.12 Å. At a charge of 0 the defect has the localised hole. 76% of its orbital is on one S. The S's 2 bonds to Mg, of 2.41 Å, lengthen by 0.09 Å, its bond to Li, of 2.43 Å, lengthens by 0.72 Å, and its bond to Cd, of 2.51 Å, lengthens by 0.10 Å. The S moves 0.42 Å relative to those neighbours.", "These energies put the crystal 21 meV per atom above its competing phases of other formulas, which is within the functional's error, so it is taken as level with them, which narrows the chemical potentials' range or fixes them.", "At a charge of 0 the defect can capture an electron from the conduction-band bottom, which frees 2.56 eV. The atoms then move, by 3.9 amu^½ Å in mass-weighted distance, and give 0.80 eV to phonons, so the emission peaks at 1.76 eV. Of that relaxation, 0.16 eV is the correction for the cell's size, mostly for the ions' polarisation beyond it. The motion and its forces are only those within the cell. By the forces that set off that motion, the phonons' mean energy is 29 meV, and so the Huang–Rhys factor is 28. That makes the band 0.36 eV wide at half its height in the cold, and 0.50 eV at 300 K. The two states' parabolas cross 0.97 eV up, which is the classical barrier to capture without light. Any error in HSE06's gap passes into these energies. Stiff modes rule the phonons' mean energy, so the Huang–Rhys factor is a lower bound. In our tests in GaN, this method's emission peaks were 0.15 to 0.9 eV too low.", "These numbers aren't settled, and are only for information. Counted from the valence-band top, the runs put the level (+1/0) at 0.37 eV.", "With the Fermi level less than 1.44 eV below the conduction-band bottom its energy is below zero, so it would form until it had pushed the Fermi level back."]}, "run_times": {"this_property": ["Our DFT code, r²SCAN single point (24 atoms, 25 k-points): 18 s on 4 vCPUs (Intel Xeon 6975P-C).", "Our DFT code, HSE06 single point (24 atoms, 15 k-points): 1.9 min on 16 vCPUs (Intel Xeon).", "Our DFT code, r²SCAN single point with band energies (24 atoms, 32 k-points, bands at 4 k-points): 29 s on 4 vCPUs (Intel Xeon 6975P-C).", "Our DFT code, r²SCAN DFPT Γ-point phonons, permittivity and Born charges with their ground state (24 atoms, 25 k-points, further k-points of its own for the field's response): 98 s on 16 vCPUs (AMD EPYC).", "pydefect, finite-size charge corrections, 21 runs: 2 to 3 s each on 4 vCPUs (AMD EPYC), summing to 49 s.", "Its runs, timed or not, include those on the perfect crystal, and any on an element, but not those behind its hull of competing phases."]}}